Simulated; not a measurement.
{"formula": "MgPtSn2", "space_group": "P2_1/m", "property": "Mössbauer parameters", "of": {"nucleus": "119Sn"}, "method": {"name": "r²SCAN", "program": "dft", "known_error": "In our tests its isomer shifts missed 27 measured ones by 0.12 mm/s on average, and its splittings were typically a quarter off, and too large for tin(II)."}, "notes": ["The parameters are for atoms at rest. Velocities are for the γ ray of 23.87 keV. The splitting has the sign of eQVzz, for the excited level's tabulated quadrupole moment Q of −132 mb (Stone, IAEA, INDC(NDS)-0833, 2021).", "The isomer shift is against CaSnO₃ or SnO₂, from the density at the nucleus by a straight line that is fitted to the measured shifts of 27 sites. How well it ranks similar crystals hasn't been tested.", "Spin–orbit coupling is left out, which can move the gradients at and beside Pt and Sn. In our tests it moved some heavy elements' by next to nothing, and Bi's in Bi₂Se₃ by over half.", "The remaining notes are on the crystal's structure and ground state.", "r²SCAN puts grey tin, the reference for Sn, about 0.1 eV per atom too far below white tin, the metal (against the real difference in Mehl et al., arXiv:2010.07168). So a metal's formation energy can be about 0.1 eV too high for each Sn atom, as our fit to measured intermetallics also finds, with a wide scatter. That changes its energy above the hull only where elemental Sn is a competing phase."], "structure": {"cell": {"a": 4.159, "b": 8.26, "c": 5.305, "beta": 110}, "sites": [["Mg", "2e", 0.0669, 0.25, 0.1368], ["Pt", "2e", 0.7726, 0.25, 0.5599], ["Sn", "4f", 0.3474, 0.0472, 0.7191]], "relaxed_in": "r²SCAN", "starting_structure": "a calculated one from the Alexandria database"}, "values": {"sites": {"Sn": {"isomer_shift_mm_per_s": 2.06, "quadrupole_splitting_mm_per_s": -0.54, "Vzz_1e21_V_per_m2": 6.37, "asymmetry": 0.38, "Vzz_axis": "at 85° to its shortest bond (to Pt)"}}}, "ground_state": {"method": "r²SCAN", "program": "dft", "energy_above_hull_meV_per_atom": 138, "magnetic_order": "none"}, "notes_on_the_results": {"notes": ["By Löwdin's projections, Sn's valence shell holds 1.54 s and 2.95 p electrons, of which the p orbital along the axis of Vzz holds 0.88 electrons, and the two across it 1.03 each on average. These counts move charge from anions to cations, so they compare only between sites with like neighbours, and to about 0.03 electron. In our tests an imbalance of under 0.2 electron followed the gradient poorly. In a few test crystals an s electron was worth about +3.6 mm/s of shift, and a p electron −0.4."]}, "run_times": {"this_property": ["r²SCAN single point with electric field gradients, 2 runs (8 atoms): 24 s (1,080 k-points) and 45 s (2,310 k-points) on 16 vCPUs (Intel Xeon).", "r²SCAN single point (8 atoms, 504 k-points): 20 s on 16 vCPUs (Intel Xeon).", "Together these used 24 vCPU-minutes."]}}